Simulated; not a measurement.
{"formula": "Cu2MgGeTe4", "space_group": "I-42m", "property": "Seebeck coefficient against doping and temperature", "of": {"carriers": "holes"}, "method": {"name": "Boltzmann equation at a constant relaxation time, on HSE06's bands with spin–orbit coupling, as our own script fitted them to its levels and r²SCAN's", "program": "Our DFT code and BoltzTraP2 26.3.1", "known_error": "In our tests on 16 doped crystals with gaps under 1 eV in r²SCAN, it missed 66 measured coefficients by 20 μV/K in the median, and nine in ten by under 70."}, "notes": ["BoltzTraP2 interpolated the bands from 154 k-points that symmetry leaves distinct, and misses further points near the edges by about 1 meV.", "Each mass is that of one parabolic band with as many holes and the same conductivity or Seebeck coefficient. Those are of the holes alone, and count the undoped crystal's own among them.", "The values without an axis are for grains of all orientations side by side.", "While one sign of carrier conducts, the coefficient depends on how the relaxation time changes with energy, and not on its length. The second set of values has scattering in proportion to the density of states, which in doped crystals missed measurements by more, nearly always falling short, and sometimes had the wrong sign.", "Doping only moves the Fermi level in the static crystal's bands, which is crude at 10²¹ per cm³. Phonon drag and polarons are left out, and whether the crystal can be so doped or so heated isn't calculated.", "The remaining notes are on the crystal's structure and ground state.", "The ground state's two gaps alone don't show whether spin–orbit coupling has inverted the bands.", "r²SCAN+rVV10 puts Cu's and Ag's filled d levels too high, so such a compound's gap is typically 0.6 to 1.1 eV too narrow, and can close.", "With spin–orbit coupling a gap in r²SCAN+rVV10 is usually too narrow, unless the bands are inverted, so it needn't be nearer the real one than the gap without."], "caution": "Some of these results are doubtful; see the notes after them.", "values": {"net_doping_per_cm3": [1e+18, 1e+19, 1e+20, 1e+21], "seebeck_coefficient_microvolt_per_K": {"300 K": [440, 249, 91, 29], "600 K": [534, 341, 160, 58], "900 K": [276, 392, 213, 85]}, "seebeck_coefficient_with_scattering_by_density_of_states_microvolt_per_K": {"300 K": [362, 185, 56, 6], "600 K": [467, 277, 105, 12], "900 K": [208, 322, 146, 21]}, "seebeck_coefficient_by_axis_microvolt_per_K": {"a": {"300 K": [442, 251, 92, 30], "600 K": [535, 342, 161, 60], "900 K": [237, 392, 215, 88]}, "c": {"300 K": [435, 246, 90, 26], "600 K": [533, 339, 159, 53], "900 K": [357, 392, 210, 79]}}, "conductivity_over_relaxation_time_1e18_per_ohm_m_s": {"300 K": [0.063, 0.62, 6.0, 44], "600 K": [0.06, 0.59, 5.7, 43], "900 K": [0.1, 0.56, 5.3, 41]}, "conductivity_over_relaxation_time_by_axis_1e18_per_ohm_m_s": {"a": {"300 K": [0.06, 0.6, 5.9, 44], "600 K": [0.058, 0.57, 5.5, 43], "900 K": [0.11, 0.54, 5.2, 41]}, "c": {"300 K": [0.069, 0.67, 6.4, 45], "600 K": [0.064, 0.63, 6.0, 44], "900 K": [0.1, 0.58, 5.5, 41]}}, "undoped_seebeck_coefficient_microvolt_per_K": {"600 K": -63, "900 K": 0}, "undoped_seebeck_coefficient_with_scattering_by_density_of_states_microvolt_per_K": {"600 K": -133, "900 K": -35}, "undoped_seebeck_coefficient_by_axis_microvolt_per_K": {"a": {"600 K": -119, "900 K": -54}, "c": {"600 K": 65, "900 K": 131}}, "undoped_conductivity_over_relaxation_time_1e18_per_ohm_m_s": {"600 K": 0.0049, "900 K": 0.088}, "undoped_conductivity_over_relaxation_time_by_axis_1e18_per_ohm_m_s": {"a": {"600 K": 0.0051, "900 K": 0.094}, "c": {"600 K": 0.0045, "900 K": 0.078}}, "undoped_carriers_of_each_sign_per_cm3": {"600 K": 3.7e+16, "900 K": 8e+17}, "fermi_level_below_the_valence_band_top_eV": {"300 K": [-0.06, 0.01, 0.12, 0.42], "600 K": [-0.18, -0.06, 0.09, 0.41], "900 K": [-0.31, -0.15, 0.05, 0.39]}, "conductivity_mass_in_electron_masses": {"300 K": [0.45, 0.45, 0.47, 0.64], "600 K": [0.47, 0.48, 0.5, 0.66], "900 K": [0.51, 0.51, 0.53, 0.68]}, "seebeck_mass_in_electron_masses": {"300 K": [0.66, 0.67, 0.7, 0.95], "600 K": [0.7, 0.7, 0.72, 0.97], "900 K": [0.75, 0.75, 0.77, 1.0]}, "highest_power_factor_over_relaxation_time_1e10_W_per_m_K2_s": {"300 K": 5.4, "600 K": 15, "900 K": 30}, "doping_at_that_power_factor_per_cm3": {"300 K": 5e+19, "600 K": 2e+20, "900 K": 7e+20}, "seebeck_coefficient_at_that_power_factor_microvolt_per_K": {"300 K": 130, "600 K": 126, "900 K": 99}, "with_a_coefficient_of_at_least_100_microvolt_per_K": {"highest_power_factor_over_relaxation_time_1e10_W_per_m_K2_s": {"900 K": 30}, "doping_at_that_power_factor_per_cm3": {"900 K": 7e+20}, "seebeck_coefficient_at_that_power_factor_microvolt_per_K": {"900 K": 100}}, "gap_of_these_bands_eV": 0.71}, "structure": {"cell": {"a": 6.142, "c": 11.887}, "sites": [["Cu", "4d", 0, 0.5, 0.25], ["Mg", "2a", 0, 0, 0], ["Ge", "2b", 0, 0, 0.5], ["Te", "8i", 0.2379, 0.2379, 0.3636]], "relaxed_in": "r²SCAN+rVV10", "starting_structure": "a calculated one from the Alexandria database"}, "ground_state": {"method": "r²SCAN+rVV10", "program": "our DFT code", "energy_above_hull_meV_per_atom": 31, "magnetic_order": "none"}, "repeats": [{"of": "Boltzmann transport at a constant relaxation time", "report": ["VASP repeated HSE06, without spin–orbit coupling and on a coarser k-mesh, at 26 of the fit's k-points, chiefly those near the carriers' band edges. Its levels near the edges there differ from our DFT code's by up to 26 meV, and the fit was made again with those differences added. What the finer mesh and the coupling do to the bands is still our DFT code's, and is unchecked. The interpolation, the sums and what is assumed of the scattering are the same for both codes.", "The bands then have a gap of 0.69 eV.", "At the same dopings, the Seebeck coefficients in μV/K are 437, 248, 90 and 29 at 300 K; 532, 339, 159 and 58 at 600 K; 256, 390, 212 and 85 at 900 K.", "Undoped, the coefficient is −64 at 600 K; −2 at 900 K.", "The doped conductivities over the relaxation time, in 10¹⁸/(Ω m s), are 0.064, 0.63, 6.1 and 44 at 300 K; 0.06, 0.6, 5.7 and 43 at 600 K; 0.11, 0.56, 5.3 and 41 at 900 K."], "run_times": {"this_calculation": ["Our DFT code, HSE06 single point with band energies, 5 runs (8 atoms, 16 k-points): from 21 s to 25 s (both of those: bands at 5 k-points) on 16 vCPUs (AMD EPYC), summing to 2.0 min.", "BoltzTraP2, band interpolation and Boltzmann transport (8 atoms, 8 bands, 154 irreducible k-points): 9 s on 4 vCPUs (AMD EPYC).", "BoltzTraP2, band interpolation and search for valleys (8 atoms, 8 bands, 154 irreducible k-points): 9 s on 4 vCPUs (AMD EPYC)."]}}], "notes_on_the_results": {"notes": ["The bands are r²SCAN's, corrected by a fit to HSE06's own levels at 35 k-points. Near the edges the fit misses a point that is left out of it by about 6 meV, on average.", "The bands have a gap of 0.71 eV, against a gap of 0.23 eV in r²SCAN with spin–orbit coupling. HSE06 was made self-consistent on a thin k-mesh, which can widen a narrow gap by about 0.05 eV.", "Within 0.3 eV of their top, the valence bands have maxima at Γ (one valley) and at Γ (one valley, 0.02 eV lower).", "The undoped crystal's own electrons and holes change the coefficient by 10 μV/K or more up to 10¹⁸ per cm³ at 900 K, and the second set's often at heavier doping and lower temperature too. Those values hang on the gap, and on giving electrons and holes the same relaxation time.", "The undoped values hang on the gap, and the coefficient above all on the assumption that electrons and holes have the same relaxation time. At 600 K they hold only for a perfect crystal, since a real one's defects can outnumber so few carriers. At 300 K the gap is too wide for the sums to give them.", "The highest power factor is sought among the dopings of 10¹⁷ to 10²¹ per cm³ that give the coefficient the carriers' own sign, and leave the Fermi level within 0.5 eV of the gap. At 900 K its coefficient is under 100 μV/K in size, so the carriers' own conduction of heat would leave a poor thermoelectric."]}, "run_times": {"this_property": ["Our DFT code, r²SCAN single point, 2 runs (8 atoms): 12 s (75 k-points) and 17 s (200 k-points) on 4 vCPUs (Intel Xeon 6975P-C).", "Our DFT code, r²SCAN single point with band energies, 2 runs (8 atoms, 5×5×5 k-mesh): 22 s (bands at 7 k-points) and 72 s (bands at 70 k-points) on 4 vCPUs.", "Our DFT code, r²SCAN+SOC single point with band energies, 3 runs (8 atoms, 75 k-points): from 22 s (bands at 27 k-points) to 46 s (bands at 80 k-points) on 16 vCPUs (AMD EPYC), summing to 1.7 min.", "Our DFT code, r²SCAN+SOC single point with band energies, 4 runs (8 atoms, 75 k-points): from 32 s (bands at 2 k-points) to 42 s (bands at 8 k-points) on 4 vCPUs (AMD EPYC), summing to 2.4 min.", "Our DFT code, HSE06+SOC single point with band energies, 2 runs (8 atoms, 16 k-points, light settings): 3.1 min (bands at 12 k-points) and 4.4 min (bands at 18 k-points) on 16 vCPUs (AMD EPYC).", "BoltzTraP2, band interpolation and Boltzmann transport (8 atoms, 8 bands, 154 irreducible k-points): 9 s on 4 vCPUs (Intel Xeon).", "BoltzTraP2, band interpolation and search for valleys (8 atoms, 8 bands, 154 irreducible k-points): 9 s on 4 vCPUs (Intel Xeon)."]}}